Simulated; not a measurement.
{"formula": "CsUVBr6", "space_group": "P312", "property": "band gap", "method": {"name": "HSE06, without phonons or spin–orbit coupling", "program": "dft", "known_error": "We have no test on such magnets, and in our tests on four magnetic dioxides of actinides HSE06 missed the measured gap by 0.3 eV on average."}, "notes": ["HSE06's band edges were sought on its k-mesh, at points where the ground state's bands lie at or near their edges, and where its own levels pointed to a narrower gap. So a place that symmetry doesn't fix is usually taken from those bands, and is only rough.", "Excitations within a partly filled d shell can absorb light far below this gap.", "Spin–orbit coupling, which is left out, splits a partly filled f shell, and may change this gap markedly.", "Coordinates of k are in the reciprocal axes of the conventional cell.", "The remaining notes are on the crystal's structure and ground state.", "A partly filled 5f shell has several states in r²SCAN, and a calculation can end in one that is up to 0.1 eV per atom above the lowest, with another gap and another ranking of the magnetic orders.", "The ground state's moments on uranium are the spins alone, without the orbital moments that spin–orbit coupling brings. The real moments on uranium, and their order, may be quite different, or they may vanish.", "r²SCAN puts the filled 5f levels of uranium too high and the empty ones too low, so the real gap may be much wider than r²SCAN's, as it was by 1.5 to 2 eV in our tests of three dioxides.", "r²SCAN+U+rVV10 can choose the wrong magnetic order, or give one to a crystal that really has none."], "values": {"band_gap_eV": 3.06, "gap_type": "direct", "valence_top_at": "near k = (0.33, 0.33, 0.33)", "conduction_bottom_at": "near k = (0.33, 0.33, 0.33)", "least_direct_gap_eV": 3.06, "band_gap_with_spin_orbit_eV": null, "sizes_of_the_largest_moments_within_atomic_spheres_μB": {"U": 2.78, "V": 2.6}}, "structure": {"cell": {"a": 7.129, "c": 8.099}, "sites": [["Cs", "1a", 0, 0, 0], ["U", "1d", "1/3", "2/3", 0.5], ["V", "1f", "2/3", "1/3", 0.5], ["Br", "6l", 0.3739, 0.0263, 0.3036]], "relaxed_in": "r²SCAN+U+rVV10 (U = 1 eV on V)", "starting_structure": "a calculated one from the Alexandria database"}, "ground_state": {"method": "r²SCAN+U+rVV10", "program": "dft", "energy_above_hull_meV_per_atom": 88, "band_gap_eV": 1.55, "band_gap_with_spin_orbit_eV": 1.35, "magnetic_order": "ferromagnetic"}, "notes_on_the_results": {"notes": ["Both edges belong to the majority spin.", "The valence bands are as high at L, to within 0.01 eV.", "HSE06 with spin–orbit coupling isn't set up here for magnets. The change that the coupling makes in r²SCAN+U+rVV10 would leave a gap of 2.86 eV, but what it does to this partly filled shell there needn't hold in HSE06."]}, "run_times": {"this_property": ["HSE06 single point with band energies, 2 runs (9 atoms, 3×3×3 k-mesh, bands at 6 k-points, spin-polarised): 3.2 to 7.1 min each on 16 vCPUs (Intel Xeon).", "PBEsol+U single point, 7 runs (9 atoms, 2×2×2 k-mesh, spin-polarised): 12 s to 3.2 min each on 4 vCPUs (Intel Xeon), summing to 12 min.", "PBEsol+U search for the lowest filling of the orbitals (9 atoms, 2×2×2 k-mesh, spin-polarised, light settings): 3.6 min on 4 vCPUs (Intel Xeon).", "Together these used 3.8 vCPU-hours."]}}